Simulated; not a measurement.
{"property": "energy of a planar fault in a random alloy", "host": "Ti", "host_structure": "hcp", "alloy": "Ti(1−x)Al(x) at x = 0.167", "fault": "I2 stacking fault on (0 0 0 1)", "series": ["The I2 stacking fault on (0 0 0 1) in hcp Ti(1−x)Al(x)"], "definition": "The energy is the excess over the same cell before it slips, for each unit of area. It's the mean over six planes, each slipped in turn, with no atoms changing places, and so with no segregation. The alloy is taken as random, in the host's structure, and needn't be stable so.", "method": "r²SCAN, with plane waves and PAW, in a leaning periodic cell of 72 atoms with no vacuum, and one fault in its 14 Å. The cell is a special quasirandom one of our own making, with as many guests in each plane, annealed so that their pairs, and the changes in those on slipping, are near a random alloy's. Its volume and c/a and atoms were relaxed. After each slip the atoms and the cell's height relaxed again. The plane waves faded out smoothly about a cutoff of 360 eV, with Gaussian smearing of 0.2 eV, and energies are taken to zero width. It was relaxed on 3×3×2 k-points, and its energy is on 5×5×4. The DFT code's search for lower electronic states ran on each final structure, on the coarser mesh, and included magnetic ones. PBEsol and RPBE repeated every slip as single points on r²SCAN's structures, at 330 and 330 eV. The structures were scaled by 0.989 for PBEsol and 1.011 for RPBE, which brings the pure host to that functional's own volume. There is no spin–orbit coupling, and no vibration or temperature. r²SCAN took 3 such cells, from different seeds, and the energy is their mean. The other methods took the first alone, and add r²SCAN's change from that to the mean. The details below are the first's.", "known_errors": "The changes from the pure host missed their check against six measured alloys, of Cu, Ag, Ni and Ge. All fell, as measured, but five fell too far, and the median error was 91% (19 mJ/m²). In Cu that can take the energy below zero, where the measured ones stay positive. The one semiconductor was GeSi, whose measured change is within its own error. Real alloys needn't be random. Denser k-meshes moved three metallic alloys' energies by about 2 mJ/m² or less, which is up to a third of a small one. Six pure metals in this short cell were within 3 mJ/m² of their own records, which is 16% for Ag. Dilute cells from different seeds can be alike, and then understate the error. ", "doubts": ["Some of these results are doubtful; see the notes after them."], "fault_energy_mJ_per_m2": {"r2SCAN": 144, "PBEsol": 133, "RPBE": 134}, "agreement": "The methods agree on the sign. They span 11, or 8% of their mean size.", "by_cell_r2SCAN_mJ_per_m2": [126, 147, 157], "by_slip_mJ_per_m2": {"r2SCAN": [138, 164, 198, 102, 120, 37.0], "PBEsol": [128, 149, 175, 92.4, 113, 37.6], "RPBE": [125, 144, 175, 98.8, 112, 44.3]}, "standard_deviation_of_single_slips_r2SCAN_mJ_per_m2": 55.2, "at_the_fault_r2SCAN": {"on_the_coarser_mesh_mJ_per_m2": 125, "expansion_along_the_normal_ang": 0.07, "bonds_across_a_plane": {"Al–Al": {"count": 1.0, "mean_ang": 2.858}, "Al–Ti": {"count": 10.0, "mean_ang": 2.876}, "Ti–Ti": {"count": 25.0, "mean_ang": 2.896}}}, "before_the_slip_r2SCAN": {"a_ang": 2.902, "c_ang": 4.647, "a_over_the_host's": 0.9884, "bonds_in_the_cell": {"Al–Al": {"count": 11.0, "mean_ang": 2.865}, "Al–Ti": {"count": 122.0, "mean_ang": 2.872}, "Ti–Ti": {"count": 299.0, "mean_ang": 2.891}}, "mean_moments_muB": {"Ti": 0.0, "Al": 0.0}, "cell_ang": [[8.706, -5.026, 0.0], [0.0, 10.053, 0.0], [0.0, 0.0, 13.941]], "atoms_ang": ["Ti 1.437 0.852 1.197", "Ti 2.894 3.271 1.147", "Ti 4.387 0.821 1.187", "Ti 5.828 3.286 1.103", "Ti 7.373 0.828 1.201", "Ti 0.000 8.430 1.131", "Al 1.440 5.877 1.196", "Ti 2.930 -1.672 1.099", "Ti 4.246 5.732 1.202", "Ti 5.842 -1.689 1.111", "Ti 7.143 -4.221 1.154", "Al -0.024 3.350 1.185", "Ti 2.940 1.639 3.534", "Ti 4.389 4.081 3.458", "Ti 5.912 1.643 3.470", "Ti 7.280 4.203 3.450", "Ti 0.046 6.744 3.534", "Al 1.428 -0.835 3.488", "Al 2.844 6.678 3.495", "Ti 4.327 -0.852 3.459", "Ti 5.635 -3.342 3.508", "Ti 7.184 -0.908 3.477", "Ti -0.075 1.663 3.447", "Ti 1.476 4.187 3.478", "Ti 1.404 0.822 5.780", "Al 2.905 3.359 5.797", "Ti 4.471 0.865 5.811", "Ti 5.774 3.367 5.795", "Ti 7.390 0.780 5.815", "Ti -0.038 8.458 5.833", "Al 1.456 5.921 5.820", "Ti 2.906 -1.570 5.790", "Ti 4.242 5.884 5.861", "Ti 5.795 -1.632 5.868", "Ti 7.125 -4.173 5.785", "Ti -0.004 3.291 5.780", "Ti 2.887 1.690 8.070", "Ti 4.370 4.151 8.155", "Ti 5.944 1.755 8.091", "Ti 7.227 4.234 8.148", "Al 0.037 6.688 8.139", "Al 1.487 -0.823 8.107", "Ti 2.837 6.789 8.143", "Ti 4.346 -0.784 8.202", "Ti 5.771 -3.261 8.161", "Ti 7.249 -0.833 8.216", "Ti -0.031 1.577 8.126", "Ti 1.433 4.194 8.104", "Ti 1.414 0.796 10.423", "Ti 2.879 3.306 10.432", "Ti 4.413 0.913 10.426", "Al 5.833 3.352 10.431", "Ti 7.333 0.892 10.462", "Ti 0.057 8.355 10.405", "Ti 1.489 5.787 10.445", "Ti 2.956 -1.649 10.486", "Ti 4.364 5.876 10.440", "Al 5.811 -1.603 10.512", "Ti 7.199 -4.174 10.481", "Ti -0.015 3.300 10.508", "Ti 2.894 1.589 12.762", "Ti 4.403 4.146 12.724", "Ti 5.839 1.666 12.747", "Ti 7.271 4.145 12.727", "Ti 0.108 6.767 12.742", "Ti 1.413 -0.776 12.763", "Ti 2.904 6.629 12.844", "Al 4.379 -0.808 12.780", "Ti 5.718 -3.322 12.798", "Al 7.277 -0.820 12.803", "Ti -0.051 1.709 12.827", "Ti 1.428 4.200 12.787"]}, "notes_on_the_results": {"doubts": ["For 12 of the structures r²SCAN's search found a state with moments on most atoms of an element, of up to 0.8 μB, and up to 1.0 meV an atom lower. The host isn't a magnet, so that was taken as the functional's error, and the state without spin is given. Other structures kept more local moments, so their energies may be too low against these.", "r²SCAN gave atoms moments of up to 0.79 μB, though the host isn't a magnet. It tends to overstate metals' magnetism."]}, "run_times": ["r²SCAN relaxation of the perfect crystal, in the DFT code (2 atoms): 17 s on 8 vCPUs (AMD EPYC).", "r²SCAN relaxation and single point of the perfect alloy, in the DFT code, 3 runs (72 atoms): 2,550 to 5,054 s each on 16 vCPUs (Intel Xeon).", "r²SCAN relaxation and single point of the alloy, slipped on one plane, in the DFT code, 18 runs (72 atoms): 1,653 to 7,113 s each on 16 vCPUs (AMD EPYC, AMD EPYC 9755, Intel Xeon).", "PBEsol search for the perfect crystal's volume, in the DFT code (2 atoms): 5 s on 8 vCPUs (AMD EPYC).", "PBEsol single points on r²SCAN's structures, in the DFT code, 7 runs (72 atoms): 278 to 540 s each on 16 vCPUs (AMD EPYC, Intel Xeon, Intel Xeon 6975P-C).", "RPBE search for the perfect crystal's volume, in the DFT code (2 atoms): 7 s on 8 vCPUs (AMD EPYC).", "RPBE single points on r²SCAN's structures, in the DFT code, 7 runs (72 atoms): 217 to 912 s each on 16 vCPUs (AMD EPYC 9755, AMD EPYC 9R45, Intel Xeon 6975P-C, Intel Xeon Platinum 8375C)."]}